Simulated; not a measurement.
{"formula": "Pr3AsS5Cl2", "space_group": "Cc", "property": "surface energy and band edges", "of": {"face": "(0 0 1)", "terminations": ["S, with As at 0.34 Å beneath it as cut", "S, with Cl at 0.43 Å beneath it as cut"]}, "method": {"name": "r²SCAN on a slab", "program": "our DFT code"}, "notes": ["The cut breaks 9.0 Pr–S (2.81 to 3.06 Å), 2.6 Pr–Cl (2.88 Å) and 1.3 Pr–As (3.54 Å) bonds per nm², for the two new faces together.", "The slab's two sides differ, so its energy and stress are their means, and any pair of numbers is in the order of the terminations.", "The slab is bare and stoichiometric. A learned potential (PET-OMat) chose its cut.", "The remaining notes are on the crystal's structure and ground state.", "Pr is calculated as trivalent, with its 4f electrons held in the core, so their moment and levels are left out. Its PAW file is pslibrary's, regenerated with an added f projector that was set by agreement with VASP.", "The gap in r²SCAN is usually too narrow, but the 4f levels that are left out, above all Pr's and Tb's, can really lie inside a wide gap, and make the real one narrower still."], "caution": "Some of these results are doubtful; see the notes after them.", "values": {"mean_surface_energy_J_per_m2": null, "ionisation_energy_eV": null, "electron_affinity_eV": null}, "structure": {"cell": {"a": 22.158, "b": 6.982, "c": 7.1, "beta": 98.95}, "sites": [["Pr", "4a", 0, 0.2025, 0], ["Pr", "4a", 0.1533, 0.208, 0.6494], ["Pr", "4a", 0.2997, 0.2105, 0.1339], ["As", "4a", 0.4536, 0.1902, 0.9435], ["S", "4a", 0.0304, 0.4235, 0.6646], ["S", "4a", 0.0736, 0.0546, 0.3287], ["S", "4a", 0.2295, 0.0553, 0.3947], ["S", "4a", 0.3864, 0.0499, 0.4705], ["S", "4a", 0.4187, 0.4164, 0.1294], ["Cl", "4a", 0.1606, 0.3925, 0.0153], ["Cl", "4a", 0.2845, 0.3993, 0.7682]], "relaxed_in": "r²SCAN", "starting_structure": "a calculated one from the Materials Project", "slab": {"atoms": 66, "thickness_A": 21.0, "surface_cell": {"a": 6.98, "b": 11.62, "gamma": 72.5}}}, "ground_state": {"method": "r²SCAN", "program": "our DFT code", "energy_above_hull_meV_per_atom": 0, "magnetic_order_without_4f_moments": "none"}, "notes_on_the_results": {"notes": ["As cut, the slab has an electric field inside, from a polar cut or from charge that passes between its sides, and it wasn't relaxed. Another termination of this face needn't have one. Such a field tilts a slab's levels, and makes its energy depend on its thickness. So its figures are unreliable, and none is given as a value."], "on_the_method": {"known_error": "None applies, since it gives no value."}}, "run_times": {"this_property": ["The learned potential PET-OMat, first guess at the structure, which DFT may not use (22 atoms): 10 s on 4 vCPUs (Intel Xeon).", "The learned potential PET-OMat, screening and relaxations of candidate slabs, 6 runs (at most 128 atoms): from 71 s (1 face) to 7.3 min (14 faces) on 16 vCPUs (AMD EPYC), summing to 17 min.", "Our DFT code, r²SCAN single point, 29 runs: from 22 s (44 atoms, 16 k-points) to 9.1 min (132 atoms, 20 k-points, cell with vacuum) on 16 vCPUs (AMD EPYC), summing to 54 min.", "Our DFT code, r²SCAN single point, 6 runs (22 atoms): from 23 s to 34 s (both of those: 24 k-points) on 4 vCPUs (AMD EPYC), summing to 2.8 min.", "Our DFT code, r²SCAN relaxation in a fixed cell, 4 runs (3 k-points, cell with vacuum): from 57 s (66 atoms, 6 steps) to 2.0 min (110 atoms, 9 steps) on 16 vCPUs (AMD EPYC), summing to 5.8 min.", "Our DFT code, r²SCAN single point with band energies, 2 runs (110 atoms, 3 k-points, bands at 11 k-points, cell with vacuum): 2.7 to 3.0 min each on 16 vCPUs (AMD EPYC).", "Our DFT code, r²SCAN single point with band energies, 2 runs (22 atoms, bands at 1 k-point): 19 s (15 k-points) and 21 s (25 k-points) on 4 vCPUs (AMD EPYC).", "Our DFT code, HSE06 single point with band energies (22 atoms, 25 k-points, bands at 3 k-points): 4.2 min on 32 vCPUs (AMD EPYC).", "Our DFT code, HSE06 single point, 2 runs (66 atoms, 2 k-points, cell with vacuum): 11 to 14 min each on 32 vCPUs (AMD EPYC).", "Together these used 38 vCPU-hours.", "These runs were for 12 cuts of its faces together."]}}